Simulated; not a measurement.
{"formula": "MgGa12", "space_group": "Im-3", "property": "plasma frequency and Fermi velocity", "method": {"name": "r²SCAN", "program": "The DFT code and BoltzTraP2 26.3.1", "known_error": "In our tests on 28 metals, its plasma frequencies missed the measured ones by 13% in the median and were mostly too high, most of all in the magnets Fe and FeSn, at 1.7 and 2.6 times the measured."}, "notes": ["BoltzTraP2 interpolated the bands from 2493 irreducible k-points. The sums over the Fermi surface are at 300 K, without spin–orbit coupling. The plasma frequency is Drude's, unscreened. All electrons are taken to have one mean free path λ, which isn't calculated. Correlations that make electrons heavier are left out."], "structure": {"cell": {"a": 7.781}, "sites": [["Mg", "2a", 0, 0, 0], ["Ga", "24g", 0, 0.2014, 0.3091]], "relaxed_in": "r²SCAN", "starting_structure": "a calculated one, made by putting other elements into a structure from the Materials Project or the Crystallography Open Database and relaxing it with the learned potential PET-OMat"}, "values": {"plasma_frequency_eV": 8.9, "rms_fermi_velocity_1e5_m_per_s": 12.5, "resistivity_times_mean_free_path_1e-16_ohm_m2": 8.06}, "ground_state": {"method": "r²SCAN", "program": "dft", "energy_above_hull_meV_per_atom": 107, "magnetic_order": "none"}, "notes_on_the_results": {"notes": ["On their own k-mesh, these sums have 0.35 states per eV and atom at the Fermi level."]}, "run_times": {"this_property": ["r²SCAN single point with band energies (13 atoms, 6×6×6 k-mesh, bands at 24 k-points): 17 s on 4 vCPUs (Intel Xeon).", "r²SCAN single point with band energies, 11 runs (13 atoms, 6×6×6 k-mesh): from 5 s (bands at 57 k-points) to 58 s (bands at 1,247 k-points) on 16 vCPUs, summing to 5.1 min.", "BoltzTraP2, band interpolation and Boltzmann transport, 6 runs (13 atoms): from 17 s (8 bands, 148 irreducible k-points) to 93 s (8 bands, 2,493 irreducible k-points) on 4 vCPUs (AMD EPYC), summing to 3.4 min.", "Together these used 96 vCPU-minutes."]}}